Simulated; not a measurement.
{"formula": "LaNi2Ga2", "space_group": "Fddd", "property": "relaxed structure and formation energy", "method": {"name": "r²SCAN", "program": "dft", "known_error": "On alloys and other crystals with few anions or none in our tests, it missed measured formation enthalpies by 0.05 eV per atom and volumes by 1.5% on average. Its competing phases and elements may have used any of our builds. Put on one zero, their energies agreed within 0.13 meV per atom in nine of ten, but about one magnetic run in fifty ended in another state."}, "notes": ["A learned potential took the relaxation's first steps, and DFT finished it. No distortion of lower symmetry was looked for, except any that an order of spins or orbitals brings, so the crystal may be unstable against one.", "The hull is built from a list of measured and predicted phases of these elements, in the same method. Most of those were relaxed by a learned potential and then loosely by DFT, which in a few left the potential's cell as it was.", "In our tests the cohesive energies of 22 transition metals missed by 0.4 eV per atom on average, and a compound carries its elements' errors in proportion.", "The states at the Fermi level are averaged over about 0.1 eV.", "The formation energy is relative to double hcp La, ferromagnetic fcc Ni and α-Ga."], "values": {"formation_energy_eV_per_atom": -0.555, "energy_above_hull_meV_per_atom": 20, "cohesive_energy_eV_per_atom": 4.34, "band_gap_eV": 0.0, "states_at_fermi_level_per_eV_per_atom": 0.7, "unenhanced_sommerfeld_coefficient_mJ_per_K2_per_mol_of_atoms": 1.64, "density_g_per_cm3": 7.42, "volume_Å3_per_atom": 17.71, "magnetic_order": "none", "dimensions_of_bonding": 3, "is_polar": false, "nearest_neighbours_Å": {"Ni–Ga": 2.39, "La–Ni": 2.93}, "neighbours": {"La": "8 Ni (4 at 2.93 and 4 at 3.50 Å) and 10 Ga (2 at 3.25, 4 at 3.30 and 4 at 3.52 Å)", "Ni": "4 Ga (2 at 2.39 and 2 at 2.41 Å), 1 Ni at 2.63 Å and 4 La (2 at 2.93 and 2 at 3.50 Å) [2 more Ni at 3.00 Å]", "Ga": "4 Ni (2 at 2.39 and 2 at 2.41 Å), 2 Ga at 2.89 Å and 5 La (1 at 3.25, 2 at 3.30 and 2 at 3.52 Å)"}, "lowest_mixture_of_other_formulas": [{"formula": "LaNiGa2", "space_group": "Cmmm", "share_of_atoms": 0.4, "formation_energy_eV_per_atom": -0.672, "structure_is_from": "the Materials Project"}, {"formula": "LaNi2Ga3", "space_group": "Cmcm", "share_of_atoms": 0.3, "formation_energy_eV_per_atom": -0.612, "structure_is_by_analogy": true}, {"formula": "LaNi4Ga", "space_group": "Cmmm", "share_of_atoms": 0.3, "formation_energy_eV_per_atom": -0.408, "structure_is_by_analogy": true}], "energy_above_that_mixture_meV_per_atom": 20}, "structure": {"origin_choice": 2, "cell": {"a": 5.237, "b": 10.53, "c": 12.843}, "sites": [["La", "8a", 0.125, 0.125, 0.125], ["Ni", "16g", 0.125, 0.125, 0.5227], ["Ga", "16f", 0.125, 0.4336, 0.125]], "relaxed_in": "r²SCAN", "before_relaxation": {"source": "a calculated one from the Alexandria database", "space_group": "Fddd", "origin_choice": 2, "cell": {"a": 5.23, "b": 10.643, "c": 13}, "sites": [["La", "8a", 0.125, 0.125, 0.125], ["Ni", "16g", 0.125, 0.125, 0.5236], ["Ga", "16f", 0.125, 0.4323, 0.125]]}}, "notes_on_the_results": {"notes": ["Another structure of this formula, one built by analogy with a form of LaPd₂Ga₂, in space group P4/nmm, lies 10 meV per atom below the crystal. That structure has a formation energy of −0.565 eV per atom and 17.3 Å³ per atom, and is listed with 10 atoms in its primitive cell. On its own mesh of k-points, that structure's gap is zero in r²SCAN.", "No lower state came from starting with parallel or opposed spins."]}, "run_times": {"relaxation_and_ground_state": ["The learned potential PET-OMat, first guess at the structure, which DFT may not use (10 atoms): 11 s on 4 vCPUs (AMD EPYC).", "r²SCAN single point, 9 runs (10 atoms): from 10 s (240 k-points, light settings) to 49 s (240 k-points, spin-polarised, light settings) on 4 vCPUs, summing to 3.4 min.", "r²SCAN single point, 3 runs (spin-polarised, light settings): from 7 s (10 atoms, 240 k-points) to 36 s (20 atoms, 128 k-points) on 16 vCPUs, summing to 61 s.", "r²SCAN relaxation (10 atoms, 240 k-points, 5 steps): 7 s on 16 vCPUs (AMD EPYC).", "r²SCAN single point with band energies (10 atoms, 256 k-points, bands at 218 k-points): 19 s on 16 vCPUs (Intel Xeon).", "Together these used 38 vCPU-minutes."]}}